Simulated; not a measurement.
{"formula": "ScZrZn", "space_group": "I4mm", "property": "orbital make-up of the electronic states", "method": {"name": "r²SCAN, with Löwdin's projections of the states", "program": "our DFT code", "known_error": "In our tests on 61 crystals, our DFT code and VASP agreed within 0.05 eV on a centre and 1 point on a share nine times in ten, but another choice of orbitals often changes a share by 10 to 60% of itself, and typically moves a centre by 0.1 eV, or by 0.3 for an early metal's d and 0.7 for a metal's p."}, "notes": ["Our DFT code projects the states on free atoms' orbitals, made orthogonal by Löwdin's method, and our own script averages over energy, so counts and shares are approximate.", "A shell's centre is the mean energy of the middle 80% of its filled states, over all its element's atoms, and its marks are the means around their 10% and 90% points. Its count includes its share of the bonds, so a formally empty shell has one too.", "In our tests against measurement (in arXiv:1505.05245 and arXiv:2007.11150), r²SCAN put the d states of Zn and Cd 1.6 to 3.2 eV too high.", "Energies are from the Fermi level, and states are counted down to −17 eV. A shell may have gaps between its marks, so its centre is a mean and needn't be a level. Weight in a distant band can pull a mark far out, and the centre too.", "Densities of states are of both spins, and are converged to about 5%, except beside narrow peaks and in dips. Those at the Fermi level are averaged over about 0.1 eV, so beside a steep edge they take in its tail.", "The rest of the states lies in shells that aren't named, such as most elements' outer s, or in no orbital, as between the atoms. Most metals' empty p shells aren't projected on, so their neighbours' counts and shares take in part of that weight.", "The d shell of Sc is wide enough to take in part of the neighbours' states, so its weight in the filled states and at the Fermi level can be too high."], "structure": {"cell": {"a": 3.21, "c": 11.834}, "sites": [["Sc", "2a", 0, 0, 0], ["Zr", "2a", 0, 0, 0.3124], ["Zn", "2a", 0, 0, 0.6553]], "relaxed_in": "r²SCAN", "starting_structure": "a calculated one from the Alexandria database"}, "values": {"filled_shells": {"Sc 3d": {"electrons_per_atom": 1.9, "centre_eV": -1.05, "lower_mark_eV": -3.3, "upper_mark_eV": -0.2}, "Zr 4d": {"electrons_per_atom": 3.4, "centre_eV": -1.15, "lower_mark_eV": -3.4, "upper_mark_eV": -0.2}, "Zn 3d": {"electrons_per_atom": 9.9, "centre_eV": -7.19, "lower_mark_eV": -7.3, "upper_mark_eV": -7.0}}, "states_at_the_fermi_level_per_eV_per_atom": 1.13, "mean_states_per_eV_per_atom_in_ranges_from_the_fermi_level": {"−1.5 to 0 eV": 1.06, "−0.3 to 0 eV": 1.22, "0 to 0.3 eV": 0.61, "0 to 1.5 eV": 0.71}, "shares_at_the_fermi_level_percent": {"Zr 4d": 39, "Sc 3d": 32, "the rest": 28}, "states_at_the_fermi_level_per_eV_per_atom_of_its_element": {"Sc 3d": 1.1, "Zr 4d": 1.32, "Zn 3d": 0.012}}, "ground_state": {"method": "r²SCAN", "program": "our DFT code", "energy_above_hull_meV_per_atom": 49, "magnetic_order": "none"}, "notes_on_the_results": {"notes": ["Within 1.5 eV of the Fermi level the density of states, per eV and atom and averaged over about 0.1 eV, is highest (1.45) at −0.35 eV. It stays above half of that from −1.53 to +0.13 eV, which reaches beyond those 1.5 eV. Within 1.5 eV of the Fermi level it is lowest (0.37) at +0.25 eV."]}, "run_times": {"this_property": ["Our DFT code, r²SCAN single point with density of states (3 atoms, 11×11×11 k-mesh, 21×21×21 k-mesh for the density of states): 25 s on 4 vCPUs (AMD EPYC)."]}}